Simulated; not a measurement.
{"formula": "Si2ON2", "space_group": "Cmc2_1", "property": "core-level binding energy in X-ray photoemission", "of": {"line": "N 1s"}, "method": {"name": "HSE06 without the valence electrons' spin–orbit coupling, with a core electron taken out of one atom in a supercell of 60 atoms, and the valence electrons relaxed (ΔSCF)", "program": "dft", "known_error": "In our tests without moments, this calculation in HSE06 missed 25 measured lines of B to Ti by 0.45 eV on average, mostly on the low side."}, "notes": ["The hole leaves the supercell charged. The DFT code adds 0.72 eV for its periodic images, with the electrons' permittivity of 3.0 to 3.4 that it gives in r²SCAN.", "Counted from the valence band's top, an energy tells as much of that top as of the atom's charge, and a spectrum that is counted from the Fermi level would lie higher.", "The energies are the calculation's own, with no measured line to set their scale. In the supercell, the DFT code's search for a lower state of the electrons was off. Satellites, vibrations and surfaces are left out.", "The remaining notes are on the crystal's structure and ground state.", "The gap in r²SCAN is typically 20 to 30% too narrow, by our tests."], "structure": {"cell": {"a": 8.885, "b": 5.501, "c": 4.856}, "sites": [["Si", "8b", 0.1768, 0.1506, 0], ["O", "4a", 0, 0.2108, 0.0513], ["N", "8b", 0.2183, 0.1241, 0.6552]], "relaxed_in": "r²SCAN", "starting_structure": "a measured one from the Crystallography Open Database"}, "values": {"binding_energy_from_the_valence_band_top_eV": 394.96, "counted_from": "the valence band's top"}, "ground_state": {"method": "r²SCAN", "program": "dft", "energy_above_hull_meV_per_atom": 0, "magnetic_order": "none"}, "notes_on_the_results": {"notes": ["The same calculation in plain r²SCAN gives 396.09 eV. Part of that difference is the core's own, and alike in all of the element's crystals."]}, "run_times": {"this_property": ["HSE06 single point (10 atoms, 36 k-points): 8 s on 16 vCPUs (AMD EPYC).", "r²SCAN DFPT permittivity and Born charges with their ground state (10 atoms, 72 k-points, further k-points of its own for the field's response): 9 s on 4 vCPUs (AMD EPYC).", "pydefect, image-charge correction: 2 s on 4 vCPUs (AMD EPYC).", "HSE06 ΔSCF core-level binding energy from a ground state and a spin-polarised core-hole run (60 atoms, 6 k-points): 11 min on 16 vCPUs (AMD EPYC).", "r²SCAN single point (10 atoms, 36 k-points): 7 s on 4 vCPUs (AMD EPYC).", "r²SCAN ΔSCF core-level binding energy from a ground state and a spin-polarised core-hole run (60 atoms, 6 k-points): 33 s on 16 vCPUs (AMD EPYC).", "Together these used 3.2 vCPU-hours."]}}